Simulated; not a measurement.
{"material": "amorphous As₂₇Ge₁₅Se₄₃Te₁₅", "nominal_atomic_percent": {"As": 27.0, "Ge": 15.0, "Se": 43.0, "Te": 15.0}, "how_its_cells_were_made": "A learned potential (a NEP) cooled 6 melts of about 100 atoms (starting temperature 1200 K) at 0.7 K/ps, under 0.3 GPa, and another, PET-MAD, annealed them. VASP, in r²SCAN+rVV10 without spin, then relaxed each glass's atoms and volume at 0 K. The melts were cooled under a load, which was chosen to bring six trial glasses near their measured densities. So fast a quench leaves more disorder than a real glass has, and the composition may really crystallise or unmix.", "cells": 6, "density": {"method": "The volume that VASP's r²SCAN+rVV10 gave after the learned potential's quench.", "known_error": "It was about 4% under the measured density in 32 chalcogenide glasses and films.", "g_per_cm3": 4.57}, "thermal_conductivity": {"method": "Calculated by the harmonic theory of Allen and Feldman, in r²SCAN+rVV10 without spin, by our plane-wave PAW DFT code. That relaxed each cell's atoms again at its volume, to 0.003 eV/Å, and found its force constants by perturbation theory, at 300 eV and Γ. They were interpolated to 4×4×4 wavevectors, with the long-ranged forces of the Born charges. A mode's diffusivity sums its couplings to the others by the heat flux, and we gave that sum's delta function a Gaussian's standard deviation of 0.36 to 0.4 meV, which is four spacings of the lower half of the modes. The modes have Bose–Einstein statistics, and the structure is frozen at every temperature. Anharmonicity, the long free paths of sound waves, any electrons' heat and a film's interfaces are left out.", "known_error": "It usually reads low, and it failed its check on changes. For about 35 chalcogenide glasses and films at room temperature, it gave a median of about 0.75 of the measured value, and 0.6 to 1.15 for eight in ten. Most bulk selenides read about 0.7, as did Ge₂Sb₂Te₅, the best-measured film, while one laboratory's films and two Te-rich glasses mostly read high. It followed the changes among bulk Ge–Ga–Se glasses, but among like tellurides it did worse than assuming none. Other temperatures are unchecked, and many such glasses soften or crystallise below 600 K.", "numerical_tests": "In tests on about ten chalcogenide cells, another k-point moved the value at 300 K by up to 4%, and the recommended 500 eV by about 1% at most. Leaving out the Born charges' forces lowered it by 2 to 6%. VASP's force constants, with our own sum, gave 7% more in one cell. Twice the atoms moved GeSe₂'s by −1 ± 3%.", "at_300_k_w_per_m_k": 0.134, "its_standard_error_over_the_cells": 0.004, "by_cell_at_300_k_w_per_m_k": {"1": 0.121, "2": 0.132, "3": 0.146, "4": 0.136, "5": 0.125, "6": 0.142}, "thermal_diffusivity_at_300_k_mm2_per_s": 0.104, "by_temperature_w_per_m_k": {"100 K": 0.122, "150 K": 0.128, "200 K": 0.131, "250 K": 0.133, "300 K": 0.134, "400 K": 0.135, "500 K": 0.135, "600 K": 0.135}}, "minimum_thermal_conductivity": {"method": "Cahill and Pohl's formula, for comparison, with the speeds of sound from Voigt's averages of VASP's r²SCAN+rVV10 elastic constants. For those a learned potential proposed how the ions follow a strain.", "known_error": "It reads high. For about 35 chalcogenides, the value at 300 K was a median 1.3 times the measured one, and 1.1 to 2.1 for eight in ten. Such cells' Young's moduli average about 14% under the measured ones, so the speeds are probably a little low.", "longitudinal_and_transverse_speeds_km_per_s": [2.24, 1.22], "at_300_k_w_per_m_k": 0.26, "at_high_temperature_w_per_m_k": 0.27}, "thermodynamics": {"method": "Our harmonic sums over the same r²SCAN+rVV10 modes of our DFT code, at constant volume.", "known_error": "They weren't checked against measurements. They leave out anharmonicity, expansion, the glass transition and the configurational entropy.", "heat_capacity_j_per_g_k": {"100 K": 0.207, "150 K": 0.246, "200 K": 0.265, "250 K": 0.275, "300 K": 0.281, "400 K": 0.288, "500 K": 0.291, "600 K": 0.292}, "vibrational_entropy_at_300_k_j_per_k_and_mole_of_atoms": 41.7, "zero_point_energy_mev_per_atom": 26.3}, "vibrations": {"method": "Our sums over the same harmonic r²SCAN+rVV10 modes and Allen–Feldman diffusivities of our DFT code, with the cells pooled. A participation ratio is 1 where all atoms share a mode's energy equally.", "known_error": "They weren't checked against measurements. In four cells of various glasses, VASP's wavenumbers agreed within about 5 cm⁻¹ (root mean square). So small a cell describes the lowest band poorly, and overstates a localised mode's participation ratio.", "columns": ["per cent of the modes", "their mean diffusivity in mm²/s", "per cent of the conductivity at 300 K", "their mean participation ratio at Γ", "per cent of the infrared intensity at Γ, by the Born charges of every cell"], "by_wavenumber_per_cm": {"0 to 20": [2.6, 0.452, 11.8, 0.33, 0.2], "20 to 40": [9.2, 0.265, 24.5, 0.43, 1.0], "40 to 60": [10.8, 0.195, 21.3, 0.41, 1.6], "60 to 80": [11.2, 0.144, 16.2, 0.45, 2.7], "80 to 100": [10.5, 0.104, 10.9, 0.41, 3.5], "100 to 120": [7.6, 0.073, 5.5, 0.33, 3.5], "120 to 140": [4.5, 0.041, 1.8, 0.22, 1.3], "140 to 160": [1.9, 0.015, 0.3, 0.1, 2.5], "160 to 180": [3.0, 0.014, 0.4, 0.08, 4.9], "180 to 200": [5.6, 0.014, 0.8, 0.11, 6.6], "200 to 220": [6.5, 0.017, 1.0, 0.11, 12.3], "220 to 240": [7.5, 0.022, 1.5, 0.13, 16.8], "240 to 260": [7.2, 0.028, 1.8, 0.15, 18.0], "260 to 280": [5.7, 0.025, 1.3, 0.14, 12.5], "280 to 300": [4.1, 0.016, 0.6, 0.09, 7.6], "300 to 320": [2.1, 0.019, 0.3, 0.08, 4.9]}}, "dielectric_response": {"method": "Perturbation theory in r²SCAN+rVV10 by our DFT code, on one shifted k-point, with the ions' part from the harmonic modes at Γ. One soft mode can dominate that part in a cell, so these are medians over every cell.", "known_error": "These weren't checked against measurements, and defect levels in a quenched cell's gap can inflate them. In 99 chalcogenide cells the electronic constant was a median 6% above that of a method in VASP, and the static one 9%. In cells 5 and 6, the program warned that the k-points may be too few for this response.", "electronic_dielectric_constant": 8.6, "static_dielectric_constant": 12.6, "mean_born_charges_e": {"As": 0.94, "Ge": 2.36, "Se": -1.29, "Te": -0.48}}, "run_times": ["r²SCAN+rVV10 relaxation, perturbation theory with a field and Allen–Feldman sums in our DFT code, 6 runs (98 to 102 atoms): 966 to 1,280 s each on 16 vCPUs (AMD EPYC)."]}